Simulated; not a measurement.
{"formula": "In2Te2Se", "space_group": "Cc", "property": "Seebeck coefficient against doping and temperature", "of": {"carriers": "electrons"}, "method": {"name": "Boltzmann equation at a constant relaxation time, on r²SCAN's bands with spin–orbit coupling and without rVV10", "program": "The DFT code and BoltzTraP2 26.3.1"}, "notes": ["BoltzTraP2 interpolated the bands from 164 k-points that symmetry leaves distinct, and misses further points near the edges by about 2 meV.", "Each mass is that of one parabolic band with as many electrons and the same conductivity or Seebeck coefficient.", "The values without an axis are for grains of all orientations side by side. In so low a symmetry the axes are the conductivity's principal ones, which are found anew at each doping and temperature.", "While one sign of carrier conducts, the coefficient depends on how the relaxation time changes with energy, and not on its length. The second set of values has scattering in proportion to the density of states, which in doped crystals missed measurements by more, nearly always falling short, and sometimes had the wrong sign.", "Doping only moves the Fermi level in the static crystal's bands, which is crude at 10²¹ per cm³. Phonon drag and polarons are left out, and whether the crystal can be so doped or so heated isn't calculated.", "The remaining notes are on the crystal's structure and ground state.", "The gap in r²SCAN+rVV10 is typically 20 to 30% too narrow, by our tests.", "With spin–orbit coupling a gap in r²SCAN+rVV10 is usually too narrow, so it needn't be nearer the real one than the gap without."], "caution": "Some of these results are doubtful; see the notes after them.", "structure": {"cell": {"a": 7.445, "b": 12.829, "c": 7.536, "beta": 109.44}, "sites": [["In", "4a", 0, 0.0895, 0], ["In", "4a", 0.046, 0.2575, 0.5094], ["Te", "4a", 0.1494, 0.2773, 0.9034], ["Te", "4a", 0.1939, 0.076, 0.3937], ["Se", "4a", 0.1397, 0.4185, 0.3629]], "relaxed_in": "r²SCAN+rVV10", "starting_structure": "a calculated one, made by putting other elements into a structure from the Materials Project or the Crystallography Open Database and relaxing it with the learned potential PET-OMat"}, "values": {"net_doping_per_cm3": [1e+18, 1e+19, 1e+20, 1e+21], "seebeck_coefficient_microvolt_per_K": {"300 K": [-258, -100, -71, -44], "600 K": [-381, -210, -142, -78], "900 K": [-510, -327, -205, -106]}, "seebeck_coefficient_with_scattering_by_density_of_states_microvolt_per_K": {"300 K": [-205, -51, 23, -7], "600 K": [-290, -108, 13, -2], "900 K": [-366, -175, -25, 8]}, "seebeck_coefficient_by_axis_microvolt_per_K": {"best conducting": {"300 K": [-260, -103, -83, -45], "600 K": [-395, -227, -162, -82], "900 K": [-537, -354, -226, -111]}, "second": {"300 K": [-258, -101, -62, -39], "600 K": [-378, -206, -123, -70], "900 K": [-494, -310, -182, -94]}, "third": {"300 K": [-256, -95, -64, -46], "600 K": [-366, -192, -132, -81], "900 K": [-490, -308, -196, -106]}}, "conductivity_over_relaxation_time_1e18_per_ohm_m_s": {"300 K": [0.16, 1.5, 9.4, 57], "600 K": [0.14, 1.3, 8.6, 53], "900 K": [0.1, 0.96, 7.5, 49]}, "conductivity_over_relaxation_time_by_axis_1e18_per_ohm_m_s": {"best conducting": {"300 K": [0.17, 1.6, 12, 89], "600 K": [0.15, 1.4, 11, 83], "900 K": [0.12, 1.2, 10, 75]}, "second": {"300 K": [0.17, 1.5, 9.8, 41], "600 K": [0.14, 1.3, 8.4, 39], "900 K": [0.098, 0.93, 6.8, 36]}, "third": {"300 K": [0.15, 1.4, 6.5, 40], "600 K": [0.12, 1.1, 6.2, 38], "900 K": [0.083, 0.77, 5.5, 35]}}, "undoped_seebeck_coefficient_microvolt_per_K": {"600 K": -596, "900 K": -420}, "undoped_seebeck_coefficient_with_scattering_by_density_of_states_microvolt_per_K": {"600 K": -954, "900 K": -636}, "undoped_seebeck_coefficient_by_axis_microvolt_per_K": {"best conducting": {"600 K": -430, "900 K": -610}, "second": {"600 K": -753, "900 K": -298}, "third": {"600 K": -634, "900 K": -335}}, "undoped_conductivity_over_relaxation_time_1e18_per_ohm_m_s": {"600 K": 3.5e-05, "900 K": 0.0032}, "undoped_conductivity_over_relaxation_time_by_axis_1e18_per_ohm_m_s": {"best conducting": {"600 K": 3.9e-05, "900 K": 0.0034}, "second": {"600 K": 3.4e-05, "900 K": 0.0033}, "third": {"600 K": 3.2e-05, "900 K": 0.0028}}, "undoped_carriers_of_each_sign_per_cm3": {"600 K": 200000000000000.0, "900 K": 2.4e+16}, "fermi_level_above_the_conduction_band_bottom_eV": {"300 K": [-0.01, 0.09, 0.28, 0.5], "600 K": [-0.09, 0.05, 0.24, 0.48], "900 K": [-0.22, -0.03, 0.19, 0.46]}, "conductivity_mass_in_electron_masses": {"300 K": [0.17, 0.19, 0.3, 0.5], "600 K": [0.21, 0.22, 0.33, 0.53], "900 K": [0.28, 0.29, 0.38, 0.58]}, "seebeck_mass_in_electron_masses": {"300 K": [0.16, 0.17, 0.53, 1.5], "600 K": [0.21, 0.24, 0.61, 1.4], "900 K": [0.38, 0.42, 0.72, 1.3]}, "highest_power_factor_over_relaxation_time_1e10_W_per_m_K2_s": {"300 K": 11, "600 K": 35, "900 K": 57}, "doping_at_that_power_factor_per_cm3": {"300 K": 8e+20, "600 K": 7e+20, "900 K": 7e+20}, "seebeck_coefficient_at_that_power_factor_microvolt_per_K": {"300 K": -48, "600 K": -93, "900 K": -125}, "with_a_coefficient_of_at_least_100_microvolt_per_K": {"highest_power_factor_over_relaxation_time_1e10_W_per_m_K2_s": {"300 K": 1.5, "600 K": 34}, "doping_at_that_power_factor_per_cm3": {"300 K": 6e+18, "600 K": 5e+20}, "seebeck_coefficient_at_that_power_factor_microvolt_per_K": {"300 K": -132, "600 K": -101}}, "gap_of_these_bands_eV": 1.17}, "ground_state": {"method": "r²SCAN+rVV10", "program": "dft", "energy_above_hull_meV_per_atom": 11, "magnetic_order": "none"}, "notes_on_the_results": {"notes": ["The bands have a gap of 1.17 eV, against a gap of 1.33 eV without spin–orbit coupling.", "Within 0.3 eV of their bottom, the conduction bands have minima at Γ (one valley) and at Γ (one valley, 0.20 eV higher).", "The undoped values hang on the gap, and the coefficient above all on the assumption that electrons and holes have the same relaxation time. At 600 and 900 K they hold only for a perfect crystal, since a real one's defects can outnumber so few carriers. At 600 K the coefficient can be tens of μV/K off, since the sums count no state over 18 kT from the Fermi level. At 300 K the gap is too wide for the sums to give them.", "The highest power factor is sought among the dopings of 10¹⁷ to 10²¹ per cm³ that give the coefficient the carriers' own sign, and leave the Fermi level within 0.5 eV of the gap. At 300 and 600 K its coefficient is under 100 μV/K in size, so the carriers' own conduction of heat would leave a poor thermoelectric."], "on_the_method": {"known_error": "In our only tests with gaps over 1 eV in r²SCAN, on three oxides and TiCoSb, whose gaps reach 2.2 eV, it fell short of all 14 measured coefficients, typically by a third."}}, "run_times": {"this_property": ["r²SCAN single point, 2 runs (10 atoms): 18 s (3×3×3 k-mesh) and 29 s (5×5×5 k-mesh) on 4 vCPUs.", "r²SCAN single point with band energies, 2 runs (10 atoms, 3×3×3 k-mesh): 8 s (bands at 5 k-points) and 52 s (bands at 76 k-points) on 4 vCPUs.", "r²SCAN+SOC single point with band energies, 4 runs (10 atoms, 3×3×3 k-mesh): from 18 s (bands at 5 k-points) to 84 s (bands at 94 k-points) on 16 vCPUs (AMD EPYC), summing to 3.2 min.", "BoltzTraP2, band interpolation and Boltzmann transport (10 atoms, 18 bands, 164 irreducible k-points): 26 s on 4 vCPUs (AMD EPYC).", "BoltzTraP2, band interpolation and search for valleys (10 atoms, 18 bands, 164 irreducible k-points): 16 s on 4 vCPUs (AMD EPYC).", "Together these used 61 vCPU-minutes."]}}